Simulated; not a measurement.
{"formula": "V2RhIr", "space_group": "Cmmm", "property": "Bader charges", "method": {"name": "r²SCAN, with Bader's analysis of the density", "program": "our DFT code", "known_error": "In our tests on over 100 crystals, our DFT code's and VASP's mean charges of an element differed by 0.01 e in the median, and by about 0.3 e at most, in perchlorates, where our DFT code's match a calculation with all the electrons."}, "notes": ["A Bader charge is not an oxidation state: in a salt it's usually smaller, and in an alloy it also counts how the atoms share the space.", "Our own script averages the atoms' charges, and gives any maximum of the density on a bond between two like atoms of a non-metal or metalloid to those atoms.", "Electrons between the atoms, as in an electride, count as an atom's unless the density has a maximum there.", "The values leave out spin–orbit coupling.", "The remaining notes are on the crystal's structure and ground state.", "r²SCAN can give a metal moments that are too large, or that the real one lacks, and can choose the wrong order."], "caution": "The crystal's structure or ground state is in some doubt; see the notes after the results.", "structure": {"cell": {"a": 5.486, "b": 7.226, "c": 2.746}, "sites": [["V", "4e", 0.25, 0.25, 0], ["Rh", "2c", 0.5, 0, 0.5], ["Ir", "2d", 0, 0, 0.5]], "relaxed_in": "r²SCAN", "starting_structure": "a calculated one from the Alexandria database"}, "values": {"mean_charges_e": {"V": 1.14, "Rh": -0.94, "Ir": -1.33}, "mean_basin_volumes_Å3": {"V": 9.5, "Rh": 16.7, "Ir": 18.8}}, "ground_state": {"method": "r²SCAN", "program": "our DFT code", "energy_above_hull_meV_per_atom": 39, "magnetic_order": "antiferromagnetic"}, "notes_on_the_results": {"notes": ["The remaining notes are on the crystal's structure and ground state.", "In its magnetic order, a distortion shifts atoms by up to 0.01 Å, which is averaged out in the structure that is given."]}, "run_times": {"this_property": ["Our DFT code, r²SCAN single point with Bader charges (16 atoms, 936 k-points, spin-polarised): 2.4 min on 16 vCPUs (Intel Xeon)."]}}